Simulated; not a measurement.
{"formula": "BaCd2As2", "space_group": "P-3m1", "property": "point defect", "of": {"defect": "Li on Cd's site"}, "method": {"name": "HSE06 supercell at one k-point, with the atoms held where r²SCAN+rVV10 left them after a search in PBEsol, and corrected for its size", "program": "VASP 6.6.1, with our DFT code for the band gap and the permittivities, and pydefect 0.10.1 for the correction"}, "notes": ["Charges from +1 to −1 were calculated, in a supercell of 50 atoms whose images lie 11.0 Å apart. There, at one mean-value k-point, away from Γ, VASP relaxed ten defect structures with PBEsol, and then, with r²SCAN+rVV10, the best at each charge that the defect held. A relaxation stops, often at its first step in the second functional, once it is predicted to gain under 4 meV more in the first or 8 meV in the second, and that gain is counted. One that runs out of steps may have up to 50 meV left. The size correction (after Kumagai and Oba) uses a static permittivity of 19 to 23 by axis.", "Only the nearest neighbours are listed, so longer bonds may be left out.", "A shallow level's depth isn't the hybrid's own, since the model takes its mass and permittivity from the study in r²SCAN."], "caution": "Some of these results are doubtful; see the notes after them.", "structure": {"cell": {"a": 4.521, "c": 7.688}, "sites": [["Ba", "1a", 0, 0, 0], ["Cd", "2d", "1/3", "2/3", 0.3708], ["As", "2d", "1/3", "2/3", 0.7367]], "relaxed_in": "r²SCAN+rVV10", "starting_structure": "a calculated one from the Materials Project"}, "values": {"host_band_gap_eV": 0.98, "stable_charges": [0, -1], "transition_levels": [{"charges": "0/-1", "above_valence_band_eV": 0.01, "below_conduction_band_eV": 0.97, "kind": "shallow acceptor"}]}, "ground_state": {"method": "r²SCAN+rVV10", "program": "our DFT code", "energy_above_hull_meV_per_atom": 0, "magnetic_order": "none"}, "notes_on_the_results": {"notes": ["VASP then ran HSE06 on two of the defect's structures and on the perfect cell, with the atoms held. Those are the states that were stable in r²SCAN or might become so, and the hybrid hasn't tested any other charge. The valence-band top is the perfect cell's highest level, moved by r²SCAN's step from its k-point to the true top, and the gap of 1.0 eV is HSE06's by our DFT code.", "As the Fermi level rises through the gap, the defect's charge goes from 0 to −1. (0/−1) is shallow: no deeper state of its hole was found, and a hydrogen-like model with a calculated band mass of 0.39 free-electron masses binds it by roughly 0.013 eV. No positive state was found to be stable in the gap.", "Counting from the valence-band top, the study from r²SCAN+rVV10's energies, in the same gap, has (0/−1) shallow, about 0.013 eV from the valence-band top by a hydrogen-like model.", "At a charge of −1, it has 4 As at 2.72 to 2.78 Å and 3 Cd at 3.14 Å, where Cd had 4 As at 2.74 to 2.81 Å and 3 Cd at 3.28 Å.", "In HSE06 some of the charge is in a band at a charge of 0, so that state is left out.", "These further numbers aren't settled. A state at a charge of 0 isn't counted, since some of the charge is in a band. If it is counted, then by HSE06's own states, at 0 and −1, (0/−1) lies 0.09 eV inside the valence band. The energy of so spread a hole depends on the cell. At its one k-point, the perfect crystal's highest filled level lies 0.31 eV below the valence-band top, and the hole gains up to 0.10 eV by exchange with itself.", "The remaining notes are on the crystal's structure and ground state.", "Learned potentials relaxed some other structures of this formula and put them higher, and DFT didn't calculate them, so one may still be lower.", "At its size, the gap in r²SCAN+rVV10 is typically 20 to 40% too narrow, by our tests, and can be under half the real one."], "on_the_method": {"known_error": "Only two deep acceptors' levels were checked, which were 0.06 and 0.13 eV deeper than measured."}}, "run_times": {"this_property": ["Our DFT code, r²SCAN single point, 2 runs (5 atoms): 4 s (75 k-points) and 6 s (320 k-points) on 4 vCPUs (AMD EPYC).", "Our DFT code, r²SCAN single point with band energies, 5 runs (5 atoms, 196 k-points): from 5 s (bands at 6 k-points) to 11 s (bands at 118 k-points) on 4 vCPUs (AMD EPYC), summing to 35 s.", "Our DFT code, HSE06 single point with band energies (5 atoms, 144 k-points, bands at 1 k-point): 22 s on 16 vCPUs (AMD EPYC).", "Our DFT code, r²SCAN single point with band energies (5 atoms, 196 k-points, bands at 4 k-points): 13 s on 4 vCPUs (Intel Xeon).", "Our DFT code, r²SCAN DFPT Γ-point phonons, permittivity and Born charges with their ground state (5 atoms, 320 k-points, 845-point k-mesh for the density and further k-points of its own for the field's response): 42 s on 16 vCPUs (AMD EPYC).", "pydefect, finite-size charge corrections, 10 runs: 2 to 3 s each on 4 vCPUs, summing to 24 s.", "Its runs, timed or not, include those on the perfect crystal, and the semilocal search for the defect's structures."]}}